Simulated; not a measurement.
{"formula": "Cs3Sr2Br5Cl2", "space_group": "I4/mmm", "property": "effective masses", "method": {"name": "r²SCAN+rVV10 without spin–orbit coupling or phonons, as the bare bands' conductivity masses, averaged over each edge's carriers at 300 K", "program": "The DFT code and BoltzTraP2 26.3.1", "known_error": "We have no test on bands as narrow as its holes', whose masses depend strongly on the functional, and whose real carriers often hop as small polarons, while in our tests the electrons' masses of 12 semiconductors were 8% off HSE06's."}, "notes": ["A carrier's mass is the harmonic mean over directions.", "The distance to the next band is the least at one k-point, among the states within 0.1 eV of the edge.", "Values are capped at 50 mₑ. A heavier mass is only rough, and the interpolation's noise can make it far too light.", "Coordinates of k are in the reciprocal axes of the conventional cell.", "The remaining notes are on the crystal's structure and ground state.", "The gap of a halide in r²SCAN+rVV10 is typically 25 to 35% too narrow, by our tests."], "values": {"electron_mass_mₑ": 0.42, "electron_masses_by_direction_mₑ": {"in the ab plane": 0.41, "along c": 0.45}, "electron_density_of_states_mass_mₑ": 0.41, "effective_density_of_conduction_states_at_300_K_per_cm3": 6.7e+18, "conduction_bottom_at": "Γ", "distance_to_the_next_conduction_band_eV": 0.46, "hole_mass_mₑ": 6.0, "hole_masses_by_direction_mₑ": {"in the ab plane": 4.1, "along c": "over 50"}, "hole_density_of_states_mass_mₑ": 9.7, "effective_density_of_valence_states_at_300_K_per_cm3": 7.6e+20, "valence_top_at": "zone-boundary point k = (0.5, 0.5, 0)", "distance_to_the_next_valence_band_eV": 0.0}, "structure": {"cell": {"a": 5.896, "c": 28.762}, "sites": [["Cs", "2a", 0, 0, 0], ["Cs", "4e", 0, 0, 0.1827], ["Sr", "4e", 0, 0, 0.3958], ["Br", "2b", 0, 0, 0.5], ["Br", "8g", 0, 0.5, 0.0978], ["Cl", "4e", 0, 0, 0.2987]], "relaxed_in": "r²SCAN+rVV10", "starting_structure": "a calculated one from the Alexandria database"}, "ground_state": {"method": "r²SCAN+rVV10", "program": "dft", "energy_above_hull_meV_per_atom": 73, "magnetic_order": "none"}, "notes_on_the_results": {"notes": ["Holes, whose edge lies at the zone-boundary point k = (0.5, 0.5, 0): 4.07 mₑ in the ab plane and 84 along c, with a harmonic mean of 5.96. Their density-of-states mass, with all bands and valleys, is 9.74 mₑ. At the edge's own wavevector, the next band lies 0.03 eV lower. Among the states within 0.1 eV of the edge, that vertical distance falls to zero."]}, "run_times": {"this_property": ["r²SCAN+rVV10 single point with band energies, 2 runs (12 atoms, 25 k-points): 17 s (bands at 22 k-points) and 20 s (bands at 18 k-points) on 4 vCPUs (Intel Xeon).", "r²SCAN+rVV10 single point with band energies, 4 runs (12 atoms, 25 k-points): from 9 s (bands at 106 k-points) to 41 s (bands at 320 k-points) on 16 vCPUs, summing to 93 s.", "BoltzTraP2, band interpolation and Boltzmann transport (12 atoms, 8 bands, 258 irreducible k-points): 5 s on 4 vCPUs (Intel Xeon).", "Together these used 28 vCPU-minutes."]}}